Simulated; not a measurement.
{"film": "amorphous In–Ga–Zn oxide (In:Ga:Zn = 1:1:4)", "defect": "none", "method": "Plane-wave PAW DFT in VASP 6.6.1, with the potentials In_d, Ga_d_GW, Zn, O and H, at 450 eV, in a periodic amorphous cell of about 72 metal atoms, made self-consistent at the one k-point (¼, ¼, ¼). Each run begins with a rough one in PBEsol, which in a charged cell gives a BRMIX warning, as it starts from neutral atoms. Every run is a single point at a structure that r²SCAN relaxed in our DFT code, in a cell that a learned potential had quenched. The O K edge is the absorption of X-rays by one O's 1s electron, in the dipole approximation, as the mean of three polarisations. The cell is made self-consistent, without spin, with a whole 1s electron or half of one taken from that O and from the cell, in the meta-GGA r²SCAN or LAK. With that density held, the empty levels are found at four special k-points. A line's energy is its level, plus the cost in total energy of the whole hole in the same functional, plus one constant for each method, which puts crystalline ZnO's highest peak at 537.6 eV, the median of seven published spectra, which span 1.1 eV. Lines are Gaussians, 1 eV wide at half height, and there are no vibrations or excitations of a second electron. Everything is for 528 to 548 eV. The edge is where the cross-section first reaches 0.25 Mb, the mean energy is weighted by it, and a peak is a maximum that stands out by 3% of the highest. An initial-state shift is the depth of r²SCAN's 1s level with no hole, less the mean in the perfect cell. The O were drawn at random. In, Ga and Zn count as bonded to O within 2.65, 2.35 and 2.5 Å, and to H within 2.45, 2.2 and 2.25, and H to O within 1.3.", "film's_making": "The film is modelled by 6 cubic, periodic and stoichiometric cells of 156 atoms, with no surface and no hydrogen of their own. A learned potential cooled each from a melt, at 10 K/ps from 1,900 to 700 K, at no pressure. 2 more of this film's cells were dropped for beginning to crystallise. r²SCAN relaxed the cells to zero pressure, though a cube keeps a shear stress of about 1 GPa, and aged them: it put a vacancy (neutral, and +2) or a proton at each O, or a hydride beside each metal atom, relaxed, undid that and relaxed again, and kept any form that was over 0.04 eV lower with no O–O or metal–metal bond. A wider search can still find lower ones. A sputtered or ALD film isn't made so, and its structure may differ.", "known_errors": "At three sites in r²SCAN with a whole hole, a 3×3×3 mesh in place of the four k-points changed the cross-section by 1% on average, and moved the edge and peaks by at most 0.1 eV, though a faint peak can come or go. No larger cell was tried, and no second code has repeated a spectrum.", "lab_check": "Six measured peaks of crystalline β-Ga₂O₃, In₂O₃ and Mg(OH)₂ were compared with our nearest ones. On the scale that we had fixed beforehand, from the highest peaks of ZnO and MgO, r²SCAN's with a whole hole were 1.0 eV off on average, or 30% of the peaks' spacing, which misses our bar of 15%. That matched different peaks of MgO, so after seeing the spectra we set the scale here on ZnO alone. On it the miss is 0.5 eV (15%) with a whole hole in either functional, which is no fresh test. Half a hole does as well on the oxides, but gives no separate first peak in the hydroxide. The heights weren't checked, and we found no measured spectrum of a film like these or of a defect.", "series": "O K edges: perfect cells of amorphous In–Ga–Zn oxide (In:Ga:Zn = 1:1:4)", "cell": {"name": "cell 4", "atoms": "In12 Ga12 Zn48 O84", "side_Å": 12.52, "film's_density_g/cm³": 5.7}, "atoms": [{"O": "atom 140", "neighbours_(and_how_many_O_each_metal_has)": "Ga at 1.82 Å (4 O), Zn at 1.89 Å (4 O), Zn at 1.94 Å (4 O)", "initial-state_shift_in_r²SCAN_eV": -0.34, "cross-section_in_Mb_at_every_0.5_eV_from_528_eV": {"r²SCAN, whole hole": "0.00 0.00 0.00 0.00 0.00 0.01 0.03 0.09 0.22 0.39 0.57 0.71 0.76 0.76 0.74 0.77 0.93 1.09 1.06 0.83 0.65 0.66 0.74 0.70 0.59 0.51 0.47 0.48 0.45 0.41 0.40 0.40 0.38 0.38 0.36 0.34 0.34 0.35 0.36 0.35 0.34"}, "peaks_in_eV_(and_Mb)": {"r²SCAN, whole hole": "536.7 (1.10), 539.1 (0.74)", "r²SCAN, half a hole": "536.9 (1.30), 538.8 (0.93)", "LAK, whole hole": "536.6 (1.06), 539.1 (0.73)"}, "edge_eV": {"r²SCAN, whole hole": 532.1, "r²SCAN, half a hole": 531.92, "LAK, whole hole": 532.06}, "mean_energy_eV": {"r²SCAN, whole hole": 538.77, "r²SCAN, half a hole": 539.11, "LAK, whole hole": 538.73}}, {"O": "atom 150", "neighbours_(and_how_many_O_each_metal_has)": "Zn at 1.99 Å (4 O), Zn at 2.01 Å (4 O), Zn at 2.11 Å (4 O), In at 2.18 Å (6 O)", "initial-state_shift_in_r²SCAN_eV": 0.19, "cross-section_in_Mb_at_every_0.5_eV_from_528_eV": {"r²SCAN, whole hole": "0.00 0.00 0.00 0.00 0.00 0.01 0.05 0.12 0.28 0.59 0.91 1.02 1.03 1.08 1.10 0.94 0.82 0.73 0.74 0.73 0.61 0.52 0.50 0.48 0.47 0.47 0.44 0.40 0.35 0.31 0.33 0.38 0.40 0.39 0.35 0.32 0.32 0.33 0.36 0.37 0.35"}, "peaks_in_eV_(and_Mb)": {"r²SCAN, whole hole": "534.8 (1.11), 543.9 (0.40)", "r²SCAN, half a hole": "535.7 (1.09), 543.9 (0.48)", "LAK, whole hole": "534.6 (1.10), 537.2 (0.72), 544.0 (0.39)"}, "edge_eV": {"r²SCAN, whole hole": 531.93, "r²SCAN, half a hole": 531.79, "LAK, whole hole": 531.88}, "mean_energy_eV": {"r²SCAN, whole hole": 538.21, "r²SCAN, half a hole": 538.36, "LAK, whole hole": 538.15}}, {"O": "atom 141", "neighbours_(and_how_many_O_each_metal_has)": "In at 2.15 Å (6 O), In at 2.19 Å (6 O), In at 2.36 Å (6 O), Zn at 2.39 Å (5 O)", "initial-state_shift_in_r²SCAN_eV": 0.2, "cross-section_in_Mb_at_every_0.5_eV_from_528_eV": {"r²SCAN, whole hole": "0.00 0.00 0.00 0.00 0.01 0.05 0.14 0.33 0.71 1.15 1.31 1.05 0.79 0.72 0.67 0.67 0.68 0.69 0.67 0.64 0.62 0.61 0.57 0.47 0.43 0.41 0.35 0.28 0.25 0.23 0.22 0.21 0.22 0.22 0.22 0.24 0.28 0.35 0.40 0.39 0.37"}, "peaks_in_eV_(and_Mb)": {"r²SCAN, whole hole": "532.9 (1.31)", "r²SCAN, half a hole": "532.9 (1.34), 536.5 (0.88)", "LAK, whole hole": "532.9 (1.30)"}, "edge_eV": {"r²SCAN, whole hole": 531.33, "r²SCAN, half a hole": 531.08, "LAK, whole hole": 531.33}, "mean_energy_eV": {"r²SCAN, whole hole": 537.55, "r²SCAN, half a hole": 537.53, "LAK, whole hole": 537.53}}, {"O": "atom 124", "neighbours_(and_how_many_O_each_metal_has)": "Ga at 1.84 Å (4 O), Zn at 1.91 Å (4 O), Zn at 1.94 Å (4 O)", "initial-state_shift_in_r²SCAN_eV": -0.37, "cross-section_in_Mb_at_every_0.5_eV_from_528_eV": {"r²SCAN, whole hole": "0.00 0.00 0.00 0.00 0.00 0.01 0.04 0.12 0.23 0.37 0.50 0.62 0.75 0.83 0.89 0.84 0.91 1.12 1.24 1.09 0.81 0.68 0.69 0.60 0.45 0.39 0.41 0.42 0.39 0.38 0.39 0.40 0.41 0.38 0.33 0.30 0.30 0.33 0.35 0.36 0.37"}, "peaks_in_eV_(and_Mb)": {"r²SCAN, whole hole": "535.0 (0.89), 537.0 (1.24)", "r²SCAN, half a hole": "537.1 (1.46), 543.5 (0.54)", "LAK, whole hole": "534.9 (0.89), 537.0 (1.21)"}, "edge_eV": {"r²SCAN, whole hole": 532.06, "r²SCAN, half a hole": 532.06, "LAK, whole hole": 532.04}, "mean_energy_eV": {"r²SCAN, whole hole": 538.6, "r²SCAN, half a hole": 538.94, "LAK, whole hole": 538.6}}, {"O": "atom 105", "neighbours_(and_how_many_O_each_metal_has)": "Zn at 1.92 Å (4 O), Zn at 1.96 Å (4 O), Zn at 1.97 Å (4 O), Zn at 2.03 Å (4 O)", "initial-state_shift_in_r²SCAN_eV": -0.41, "cross-section_in_Mb_at_every_0.5_eV_from_528_eV": {"r²SCAN, whole hole": "0.00 0.00 0.00 0.00 0.00 0.01 0.03 0.08 0.14 0.26 0.44 0.64 0.76 0.83 0.97 1.06 1.03 1.00 1.06 1.03 0.83 0.66 0.61 0.59 0.61 0.62 0.56 0.47 0.43 0.41 0.37 0.34 0.35 0.33 0.32 0.34 0.35 0.33 0.36 0.39 0.38"}, "peaks_in_eV_(and_Mb)": {"r²SCAN, whole hole": "535.5 (1.07), 537.1 (1.07)", "r²SCAN, half a hole": "537.0 (1.23)", "LAK, whole hole": "535.4 (1.04), 537.1 (1.04)"}, "edge_eV": {"r²SCAN, whole hole": 532.47, "r²SCAN, half a hole": 532.3, "LAK, whole hole": 532.45}, "mean_energy_eV": {"r²SCAN, whole hole": 538.74, "r²SCAN, half a hole": 539.05, "LAK, whole hole": 538.7}}, {"O": "atom 147", "neighbours_(and_how_many_O_each_metal_has)": "Ga at 1.85 Å (4 O), Zn at 2.01 Å (4 O), Zn at 2.01 Å (5 O), Zn at 2.03 Å (4 O)", "initial-state_shift_in_r²SCAN_eV": 0.44, "cross-section_in_Mb_at_every_0.5_eV_from_528_eV": {"r²SCAN, whole hole": "0.00 0.00 0.00 0.00 0.00 0.00 0.01 0.03 0.10 0.24 0.42 0.61 0.83 1.04 1.08 0.97 0.93 1.03 1.07 0.96 0.86 0.77 0.64 0.60 0.60 0.59 0.56 0.55 0.53 0.45 0.39 0.37 0.37 0.38 0.37 0.31 0.28 0.26 0.26 0.26 0.28"}, "peaks_in_eV_(and_Mb)": {"r²SCAN, whole hole": "534.8 (1.09), 536.9 (1.07)", "r²SCAN, half a hole": "535.0 (1.12), 537.4 (1.23)", "LAK, whole hole": "534.7 (1.02), 536.8 (1.05)"}, "edge_eV": {"r²SCAN, whole hole": 532.52, "r²SCAN, half a hole": 532.61, "LAK, whole hole": 532.44}, "mean_energy_eV": {"r²SCAN, whole hole": 538.64, "r²SCAN, half a hole": 539.02, "LAK, whole hole": 538.6}}, {"O": "atom 117", "neighbours_(and_how_many_O_each_metal_has)": "Zn at 1.94 Å (4 O), Zn at 1.96 Å (4 O), Zn at 1.97 Å (4 O), Zn at 2.05 Å (5 O)", "initial-state_shift_in_r²SCAN_eV": -0.14, "cross-section_in_Mb_at_every_0.5_eV_from_528_eV": {"r²SCAN, whole hole": "0.00 0.00 0.00 0.00 0.00 0.01 0.04 0.12 0.26 0.44 0.66 0.80 0.95 0.96 0.90 0.88 0.85 0.76 0.69 0.69 0.76 0.79 0.84 0.80 0.59 0.43 0.38 0.36 0.35 0.35 0.36 0.38 0.38 0.38 0.42 0.47 0.50 0.47 0.41 0.40 0.40"}, "peaks_in_eV_(and_Mb)": {"r²SCAN, whole hole": "534.2 (0.98), 539.1 (0.85), 546.0 (0.50)", "r²SCAN, half a hole": "535.3 (1.00), 539.1 (1.04), 545.7 (0.57)", "LAK, whole hole": "534.1 (0.92), 539.0 (0.82), 545.9 (0.48)"}, "edge_eV": {"r²SCAN, whole hole": 531.96, "r²SCAN, half a hole": 531.87, "LAK, whole hole": 531.81}, "mean_energy_eV": {"r²SCAN, whole hole": 538.78, "r²SCAN, half a hole": 539.01, "LAK, whole hole": 538.71}}, {"O": "atom 127", "neighbours_(and_how_many_O_each_metal_has)": "Zn at 1.96 Å (4 O), In at 2.07 Å (5 O), In at 2.08 Å (5 O)", "initial-state_shift_in_r²SCAN_eV": -0.25, "cross-section_in_Mb_at_every_0.5_eV_from_528_eV": {"r²SCAN, whole hole": "0.00 0.00 0.00 0.00 0.02 0.08 0.18 0.33 0.55 0.74 0.75 0.71 0.73 0.90 0.98 0.89 0.81 0.78 0.71 0.60 0.53 0.47 0.48 0.51 0.48 0.40 0.37 0.38 0.39 0.39 0.36 0.35 0.38 0.38 0.34 0.29 0.29 0.33 0.35 0.33 0.33"}, "peaks_in_eV_(and_Mb)": {"r²SCAN, whole hole": "532.8 (0.76), 534.9 (0.98), 539.6 (0.51), 544.2 (0.39)", "r²SCAN, half a hole": "535.1 (1.11), 539.3 (0.68), 543.8 (0.48), 546.5 (0.38)", "LAK, whole hole": "532.6 (0.79), 534.8 (1.00), 539.5 (0.48), 544.2 (0.38)"}, "edge_eV": {"r²SCAN, whole hole": 531.26, "r²SCAN, half a hole": 531.04, "LAK, whole hole": 531.2}, "mean_energy_eV": {"r²SCAN, whole hole": 538.11, "r²SCAN, half a hole": 538.25, "LAK, whole hole": 538.01}}], "mean_spectrum_of_those_atoms": {"cross-section_in_Mb_at_every_0.5_eV_from_528_eV": {"r²SCAN, whole hole": "0.00 0.00 0.00 0.00 0.00 0.02 0.07 0.15 0.31 0.52 0.69 0.77 0.83 0.89 0.92 0.88 0.87 0.90 0.90 0.82 0.71 0.65 0.63 0.59 0.53 0.48 0.44 0.42 0.39 0.37 0.35 0.35 0.36 0.35 0.34 0.33 0.33 0.34 0.35 0.35 0.35", "r²SCAN, half a hole": "0.00 0.00 0.00 0.00 0.02 0.05 0.12 0.21 0.35 0.51 0.64 0.70 0.78 0.88 0.93 0.94 0.96 1.05 1.11 1.03 0.90 0.85 0.83 0.77 0.69 0.63 0.59 0.55 0.50 0.46 0.45 0.45 0.44 0.41 0.39 0.38 0.39 0.40 0.40 0.39 0.40", "LAK, whole hole": "0.00 0.00 0.00 0.00 0.01 0.03 0.07 0.17 0.33 0.55 0.70 0.76 0.82 0.88 0.89 0.85 0.84 0.86 0.86 0.78 0.67 0.62 0.61 0.57 0.51 0.46 0.43 0.40 0.38 0.36 0.34 0.34 0.35 0.35 0.33 0.32 0.32 0.33 0.35 0.35 0.35"}, "peaks_in_eV_(and_Mb)": {"r²SCAN, whole hole": "534.9 (0.92), 536.8 (0.91)", "r²SCAN, half a hole": "537.0 (1.11)", "LAK, whole hole": "534.8 (0.90), 536.8 (0.87)"}, "edge_eV": {"r²SCAN, whole hole": 531.83, "r²SCAN, half a hole": 531.67, "LAK, whole hole": 531.77}, "mean_energy_eV": {"r²SCAN, whole hole": 538.44, "r²SCAN, half a hole": 538.67, "LAK, whole hole": 538.39}}, "run_times": ["r²SCAN ground state, with core levels and field gradients, in VASP (156 atoms): 666 s on 16 vCPUs (AMD EPYC).", "r²SCAN single point with a core hole, and its absorption at that density, in VASP, 8 runs (156 atoms): 1,140 to 3,532 s each on 16 vCPUs (AMD EPYC, Intel Xeon).", "r²SCAN single point with half a core hole, and its absorption at that density, in VASP, 8 runs (156 atoms): 1,194 to 2,385 s each on 16 vCPUs (AMD EPYC, Intel Xeon).", "LAK single point with a core hole, and its absorption at that density, in VASP, 8 runs (156 atoms): 1,425 to 2,695 s each on 16 vCPUs (AMD EPYC, Intel Xeon).", "LAK ground state, with core levels and field gradients, in VASP (156 atoms): 518 s on 16 vCPUs (Intel Xeon)."]}